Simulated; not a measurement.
{"formula": "Sc5CuAl4", "space_group": "P4/mmm", "property": "electric field gradients and quadrupole couplings", "method": {"name": "r²SCAN", "program": "dft", "known_error": "In our tests on 74 crystals, none a known magnet or with a U, 83 quadrupole couplings lay typically 10% from the measured ones, but small ones can be far off, and in four salts with nearly degenerate d orbitals Fe's Mössbauer splittings were mostly 1.6 to 3 times too large."}, "notes": ["The gradients are for atoms at rest. Vzz is the tensor's principal value of largest size. A coupling is the size of eQVzz/h, for the isotope's tabulated quadrupole moment Q (Stone, IAEA, INDC(NDS)-0833, 2021). A site's number counts its element's sites in the structure's order.", "The gradients are those of the magnetic state, whose order, uneven filling of the orbitals or slight distortion can give a site a gradient or an asymmetry that the structure's symmetry forbids. Where it makes a site's atoms differ, the largest is given. An NQR line leaves out the hyperfine field of that order, which would split it."], "caution": "The crystal's structure or ground state is in some doubt; see the notes after the results.", "structure": {"cell": {"a": 3.171, "c": 18.794}, "sites": [["Sc", "1a", 0, 0, 0], ["Sc", "2g", 0, 0, 0.2063], ["Sc", "2g", 0, 0, 0.4124], ["Cu", "1d", 0.5, 0.5, 0.5], ["Al", "2h", 0.5, 0.5, 0.1035], ["Al", "2h", 0.5, 0.5, 0.3103]], "relaxed_in": "r²SCAN", "starting_structure": "a calculated one from the Alexandria database"}, "values": {"sites": {"Sc1": {"Vzz_1e21_V_per_m2": 0.7, "asymmetry": 0.0, "isotope": "45Sc", "quadrupole_coupling_size_MHz": 3.73, "highest_NQR_line_MHz": 0.8}, "Sc2": {"Vzz_1e21_V_per_m2": 0.44, "asymmetry": 0.0, "isotope": "45Sc", "quadrupole_coupling_size_MHz": 2.36, "highest_NQR_line_MHz": 0.506}, "Sc3": {"Vzz_1e21_V_per_m2": 0.04, "asymmetry": 0.0, "isotope": "45Sc", "quadrupole_coupling_size_MHz": 0.222, "highest_NQR_line_MHz": 0.048}, "Cu": {"Vzz_1e21_V_per_m2": 0.91, "asymmetry": 0.0, "Vzz_axis": "along c", "isotope": "63Cu", "quadrupole_coupling_size_MHz": 4.85, "highest_NQR_line_MHz": 2.42}, "Al1": {"Vzz_1e21_V_per_m2": -1.45, "asymmetry": 0.0, "isotope": "27Al", "quadrupole_coupling_size_MHz": 5.14, "highest_NQR_line_MHz": 1.54}, "Al2": {"Vzz_1e21_V_per_m2": -1.54, "asymmetry": 0.0, "isotope": "27Al", "quadrupole_coupling_size_MHz": 5.45, "highest_NQR_line_MHz": 1.63}}}, "ground_state": {"method": "r²SCAN", "program": "dft", "energy_above_hull_meV_per_atom": 24, "magnetic_order": "ferrimagnetic", "kind_of_order_is_decided_in_this_method": false}, "notes_on_the_results": {"notes": ["By Löwdin's projections, Cu's d orbitals hold 9.69 electrons, and dxy + dx²−y² − (dxz + dyz)/2 − dz² is −0.03, with z along the axis of Vzz. These counts move charge from anions to cations, so they compare only between sites with like neighbours, and to about 0.03 electron. A positive imbalance makes Vzz more positive, but uneven p orbitals, which aren't counted, often outweigh it.", "At Sc1, Sc2, Sc3, Al1 and Al2, a coarser mesh of k-points may change the gradient by up to a quarter, or by 0.04 × 10²¹ V/m² where it is small.", "The remaining notes are on the crystal's structure and ground state.", "The magnetic order is undecided, since the lowest states are too close to rank with confidence. DFT often gives a metal weak moments that the real one lacks, so this one's may not be real."]}, "run_times": {"this_property": ["r²SCAN single point with electric field gradients, 2 runs (10 atoms, spin-polarised): 37 s (968 k-points) and 44 s (1,944 k-points) on 16 vCPUs (AMD EPYC).", "r²SCAN single point (10 atoms, 484 k-points, spin-polarised): 21 s on 16 vCPUs (AMD EPYC).", "Together these used 27 vCPU-minutes."]}}